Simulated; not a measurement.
{"formula": "Gd2Ir3Al9", "space_group": "Cmcm", "property": "altermagnetism and spin splitting", "method": {"name": "r²SCAN", "program": "dft", "known_error": "Its classing of a given order agreed with a second analysis for all 137 antiferromagnets in our tests, so it is as sure as the calculated order and structure."}, "notes": ["These values belong to the calculated collinear order, which may well not be the real one, and another order would have others.", "The values leave out spin–orbit coupling.", "The remaining notes are on the crystal's structure and ground state.", "r²SCAN can choose the wrong magnetic order in a metal."], "caution": "Some of these results are doubtful; see the notes after them.", "structure": {"cell": {"a": 13.003, "b": 7.588, "c": 9.464}, "sites": [["Gd", "8g", 0.1618, 0.167, 0.25], ["Ir", "4a", 0, 0, 0], ["Ir", "8e", 0.3283, 0, 0], ["Al", "4c", 0, 0.8699, 0.25], ["Al", "8f", 0, 0.3337, 0.0473], ["Al", "8g", 0.1042, 0.5565, 0.25], ["Al", "16h", 0.1668, 0.1685, 0.5734]], "relaxed_in": "r²SCAN", "starting_structure": "a calculated one from the Materials Project"}, "values": {"is_altermagnet": false, "largest_spin_moment_within_a_sphere_μB": 7.13, "best_other_order_less_best_altermagnet_meV_per_magnetic_atom": -1.5}, "ground_state": {"method": "r²SCAN", "program": "dft", "energy_above_hull_meV_per_atom": 0, "magnetic_order": "antiferromagnetic", "kind_of_order_is_decided_in_this_method": false}, "notes_on_the_results": {"notes": ["In the calculated order, spins are parallel out to 4.21 Å, and opposed in all of the Gd–Gd pairs at 4.43 Å and in none at 5.37 Å. The real crystal's pattern can be another.", "It isn't an altermagnet, since a translation takes one spin's atoms to the other's, which makes the two spins' bands the same at every k-point. Of the orders that were searched, the best altermagnet lies within 4 meV per Gd of it, which is too close to rank. That compares the best order of each sort on the structure and k-points of the search's rougher runs, and so leaves out what each gains by relaxing.", "The remaining notes are on the crystal's structure and ground state.", "The magnetic order is undecided, since the lowest states are too close to rank with confidence."]}}